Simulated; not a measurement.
{"formula": "Ba2PdPt3Zn4", "space_group": "P-4m2", "property": "relaxed structure and formation energy", "method": {"name": "r²SCAN", "program": "our DFT code", "known_error": "On alloys and other crystals with few anions or none in our tests, it missed measured formation enthalpies by 0.05 eV per atom and volumes by 1.5% on average. Its competing phases and elements may have used any of our builds. Put on one zero, their energies agreed within 0.13 meV per atom in nine of ten, but about one magnetic run in fifty ended in another state."}, "notes": ["A learned potential took the relaxation's first steps, and DFT finished it. No distortion of lower symmetry was looked for, except any that an order of spins or orbitals brings, so the crystal may be unstable against one.", "The values with spin–orbit coupling rest on a further run, with no atom moved. All the others leave it out. In our tests on six compounds, our DFT code and VASP differed by 0.01 eV per atom on average in the coupling's effect on the formation energy.", "The hull is built from a list of measured and predicted phases of these elements, in the same method. Most of those were relaxed by a learned potential and then loosely by DFT, which in a few left the potential's cell as it was.", "In our tests the cohesive energies of 22 transition metals missed by 0.4 eV per atom on average, and a compound carries its elements' errors in proportion.", "The states at the Fermi level are averaged over about 0.1 eV.", "A label such as Pt1 counts that element's sites, in the structure's order.", "The formation energy is relative to bcc Ba, fcc Pd (ferromagnetic in r²SCAN, unlike the real metal; the moments lower that metal by about 10 meV per Pd atom), fcc Pt and hcp Zn.", "Our list of phases has no other structure of this formula, so none was compared."], "values": {"formation_energy_eV_per_atom": -0.688, "energy_above_hull_meV_per_atom": 19, "cohesive_energy_eV_per_atom": 3.8, "band_gap_eV": 0.0, "states_at_fermi_level_per_eV_per_atom": 0.26, "unenhanced_sommerfeld_coefficient_mJ_per_K2_per_mol_of_atoms": 0.62, "density_g_per_cm3": 9.86, "volume_Å3_per_atom": 20.68, "magnetic_order": "none", "formation_energy_with_spin_orbit_eV_per_atom": -0.659, "band_gap_with_spin_orbit_eV": 0.0, "states_at_fermi_level_with_spin_orbit_per_eV_per_atom": 0.3, "dimensions_of_bonding": 3, "is_polar": false, "nearest_neighbours_Å": {"Pd–Zn": 2.57, "Pt–Zn": 2.57, "Ba–Pd": 3.39}, "neighbours": {"Ba": "2 Pd at 3.39 Å, 6 Pt (2 at 3.39 and 4 at 3.42 Å) and 8 Zn (4 at 3.40 and 4 at 3.46 Å)", "Pd": "4 Zn at 2.57 Å, 4 Pt at 3.15 Å and 4 Ba at 3.39 Å [distorted cuboctahedron]", "Pt1": "4 Zn at 2.57 Å, 4 Pd at 3.15 Å and 4 Ba at 3.39 Å [distorted cuboctahedron]", "Pt2": "5 Zn (4 at 2.59 and 1 at 2.60 Å) and 4 Ba at 3.42 Å", "Zn1 and Zn2": "4 Pt at 2.59 Å, 4 Zn at 3.15 Å and 4 Ba at 3.46 Å", "Zn3": "2 Pd at 2.57 Å, 3 Pt (2 at 2.57 and 1 at 2.60 Å) and 4 Ba at 3.40 Å"}, "lowest_mixture_of_other_formulas": [{"formula": "BaPtZn", "space_group": "P6_3/mmc", "share_of_atoms": 0.4, "formation_energy_eV_per_atom": -0.738, "structure_is_from": "OQMD"}, {"formula": "PdZn", "space_group": "P4/mmm", "share_of_atoms": 0.2, "formation_energy_eV_per_atom": -0.596, "structure_is_from": "the Materials Project"}, {"formula": "BaPt3Zn2", "space_group": "P6/mmm", "share_of_atoms": 0.2, "formation_energy_eV_per_atom": -0.799, "structure_is_from": "Alexandria"}, {"formula": "BaPt2Zn3", "space_group": "Cmcm", "share_of_atoms": 0.2, "formation_energy_eV_per_atom": -0.664, "structure_is_from": "Alexandria"}], "energy_above_that_mixture_meV_per_atom": 19}, "structure": {"cell": {"a": 4.456, "c": 10.412}, "sites": [["Ba", "2g", 0, 0.5, 0.2455], ["Pd", "1a", 0, 0, 0], ["Pt", "1b", 0.5, 0.5, 0], ["Pt", "2g", 0, 0.5, 0.6271], ["Zn", "1c", 0.5, 0.5, 0.5], ["Zn", "1d", 0, 0, 0.5], ["Zn", "2g", 0, 0.5, 0.8766]], "relaxed_in": "r²SCAN", "before_relaxation": {"source": "a calculated one from the Alexandria database", "space_group": "P-4m2", "cell": {"a": 4.503, "c": 10.545}, "sites": [["Ba", "2g", 0, 0.5, 0.2453], ["Pd", "1a", 0, 0, 0], ["Pt", "1b", 0.5, 0.5, 0], ["Pt", "2g", 0, 0.5, 0.6279], ["Zn", "1c", 0.5, 0.5, 0.5], ["Zn", "1d", 0, 0, 0.5], ["Zn", "2g", 0, 0.5, 0.877]]}}, "notes_on_the_results": {"notes": ["No lower state came from starting with parallel spins.", "Its electrons could fill whole bands, but these overlap the next by at least 1.26 eV."]}, "run_times": {"relaxation_and_ground_state": ["The learned potential PET-MAD, first guess at the structure, which DFT may not use (10 atoms): 12 s on 4 vCPUs (AMD EPYC).", "Our DFT code, r²SCAN single point, 5 runs (10 atoms): from 16 s (75 k-points, spin-polarised) to 29 s (192 k-points, spin-polarised, light settings) on 4 vCPUs (AMD EPYC), summing to 2.0 min.", "Our DFT code, r²SCAN relaxation (10 atoms, 196 k-points, 4 steps): 10 s on 16 vCPUs (AMD EPYC).", "Our DFT code, r²SCAN single point with band energies (10 atoms, 256 k-points, bands at 121 k-points): 22 s on 16 vCPUs (AMD EPYC).", "Our DFT code, r²SCAN single point with density of states (10 atoms, 147 k-points, 1,176-point k-mesh for the density of states): 19 s on 16 vCPUs (AMD EPYC).", "Our DFT code, r²SCAN+SOC single point with density of states (10 atoms, 147 k-points, 1,176-point k-mesh for the density of states): 52 s on 16 vCPUs (AMD EPYC).", "Together these used 36 vCPU-minutes."]}}